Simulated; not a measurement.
{"case": "Te in place of Si at the interface of MoSi₂(110) on Si(001)", "method": "The results below are calculated by density functional theory, and not measured. Each follows the name of its functional. The learned potential PET-MAD relaxed 263 starting structures. From its lowest, undistorted sites and displacements of the best, r²SCAN in our DFT code (PAW, 500 eV, Gaussian smearing of 0.1 eV) relaxed 25 to 0.02 eV/Å on a shifted 3×2 k-mesh, and gave the listed sites' values on 6×4. The slab has a dipole correction. Its two ends are held, at the distance that PET-MAD's relaxation or else the clean cell gave, unless r²SCAN's stress across it was over 0.3 GPa and so reset that. HSE06, also in our DFT code, ran on the whole cell at r²SCAN's structures. Its value is its difference from r²SCAN on 3×2, added to r²SCAN's. Taking that on 2×1 instead moves the energies and shifts that are given by up to 0.07 eV. For 2 of HSE06's sites our DFT code warned that a state with a gap or unpaired electrons might lie lower, which wasn't pursued. Band edges are the bulk crystal's in the same functional, placed in the cell by the potential at its atoms. For the lower density, only each region's lowest site, and any undistorted rival of a distorted one, were relaxed again by r²SCAN in a wider cell, with spin where they had it and values on 2×3. The meshes leave a change of under about 0.03 eV between the densities unresolved. A site has spin only where a moment is given. Nothing has spin–orbit coupling.", "check_against_measurements": "This method failed its check against measurements: r²SCAN missed 14 segregation and partition energies at silicides and germanides by 0.46 eV (root mean square), against 0.28 eV for guessing zero, though nearly all of those rest on one study each and about half weren't at equilibrium. Its shifts at the lowest site missed 22 measured changes in the effective barrier, mostly at unknown densities of dopant, by 0.26 eV, against 0.29 eV for guessing no change, and had the right sign for only 11 of the 15 that were 0.1 eV or more. No measurement tested the segregation energy from the semiconductor's interior, which site is lowest, the barriers themselves, or any value in HSE06 or at the lower density.", "numerical_checks": "In 24 cases at contacts, r²SCAN single points in VASP came within 0.08 eV of our DFT code's for one segregation energy each and any shift, and a finer k-mesh moved those by up to 0.04 eV. A longer search found no lower site for that energy but for a form of Se in Si that only a dense sheet can take. A slab thinner by a fifth moved four dopants' energies at one contact by up to 0.07 eV from the semiconductor's interior and 0.13 eV from the metal's.", "limits": "This is one ordered interface at 0 K, with one dopant atom in each cell. It has no steps, dislocations, vacancies, clusters or second phases, which can dominate a real sample, and nothing tests whether so much of the dopant would dissolve.", "interface": "Calculated figures here are r²SCAN's, unless another method is named. MoSi₂ (C11b, space group I4/mmm, with a = 3.20 and c = 7.82 Å before straining) is laid with its (110) face on Si(001), and its [1 −1 1] direction along the semiconductor's [1 1 0]. The semiconductor has r²SCAN's own lattice, and the contact is strained to fit it, by +2.3% along that direction and −1.8% across it. This orientation was picked because it fits a small cell, and needn't be the one in which a real film grows. The Si ends in a plane of 6 Si, with 2 bonds between those atoms. The next plane has 2 Si, and the one over it 10 Si and 5 Mo. At the interface, 2 Si lie off the contact's own sites, and are counted with it. The bonds from the semiconductor to the contact, up to 1.2 times the sum of the covalent radii, are 8 Si–Si of 2.41 to 2.62 Å and 6 Si–Mo of 2.50 to 2.71 Å. The slab has 29 Å of the semiconductor under 15 Å of the contact. The contact's far face is held on the strained crystal's sites, and is bare. Hydrogen closes every bond of the semiconductor's far face. The learned potential PET-MAD searched over where each crystal ends and how the two lie, with single atoms of Mo and Si added or removed, and r²SCAN relaxed 10 of its lowest structures. The lowest of those was taken. Short anneals with that potential then found no lower arrangement of the same atoms, and in r²SCAN another is only 0.15 eV higher. The search may have missed a lower structure, and kept only abrupt ones, so any mixing or further reaction of the two crystals is left out. The structure wasn't compared with a measured one.", "definitions": "The segregation energy is that of the cell with Te on the lowest site found at the interface, less that with it on the lowest found in one side's interior, both in place of Si. It is negative where the dopant prefers the interface, which reaches from about 3.7 Å under the boundary to 3.2 Å over it. The boundary is the height at which Si, below, meets MoSi₂. The energies in sites count from that lowest site at the interface. Every cell is neutral and has one dopant, so in an interior too the dopants form a sheet. Its carriers can pass to the other side, 1 to 2 nm away, so that reference isn't a bulk crystal's at a set Fermi level. The shift is the doped cell's barrier for electrons less the clean cell's, from the electrostatic potential at the deep atoms of each side, so that it includes any band bending in the first 1 to 2 nm. The barrier for holes changes by as much the other way. A barrier lies between the Fermi level and a band edge of bulk Si, and is negative where the Fermi level is in that band. Te was also tried in place of Mo or as an interstitial, with DFT only where the potential put that near the lowest. Sites that replace different atoms are compared at the chemical potentials that the crystals Si and MoSi₂ set.", "warnings": ["Some of these results are doubtful; see the notes after them."], "dopant_density_in_1e14_per_cm2": 1.12, "segregation_energy_eV": {"from the interior of Si": {"r2SCAN": -2.04, "HSE06": -2.24}, "from the interior of MoSi₂": {"r2SCAN": -3.1, "HSE06": -3.1}}, "electron_barrier_shift_eV": {"r2SCAN": -0.37, "HSE06": -0.47}, "lowest_site_at_the_interface": {"relaxed_in": "r2SCAN", "place": "the third atomic layer of Si", "sort": "in place of Si", "height_over_the_boundary_A": -3.2, "neighbours": "4 Si at 2.53 to 2.87 Å", "replaces_atom": 124}, "partition_energy_eV": {"inside MoSi₂ less inside Si": {"r2SCAN": 1.06, "HSE06": 0.86}}, "barriers_eV": {"r2SCAN": {"clean": {"for electrons": 0.61, "for holes": 0.17}, "doped": {"for electrons": 0.24, "for holes": 0.54}}, "HSE06": {"clean": {"for electrons": 0.82, "for holes": 0.33}, "doped": {"for electrons": 0.35, "for holes": 0.8}}}, "at_a_lower_density_in_r2SCAN": {"dopant_density_in_1e14_per_cm2": 0.56, "segregation_energy_eV": {"from the interior of Si": -2.13, "from the interior of MoSi₂": -3.1}, "electron_barrier_shift_eV": -0.15, "neighbours_at_the_interface": "4 Si at 2.54 to 2.85 Å"}, "sites": [{"relaxed_in": "r2SCAN", "place": "the interior of Si", "sort": "in place of Si", "height_over_the_boundary_A": -15.2, "neighbours": "4 Si at 2.62 to 2.76 Å", "replaces_atom": 63, "counts_as_the_interface": false, "energy_eV": {"r2SCAN": 2.04, "HSE06": 2.24}, "raises_the_upper_ends_levels_against_the_lowers_by_eV": {"r2SCAN": 0.73}}, {"relaxed_in": "r2SCAN", "place": "the seventh atomic layer of Si", "sort": "in place of Si", "height_over_the_boundary_A": -8.5, "neighbours": "4 Si at 2.63 to 2.76 Å", "replaces_atom": 84, "counts_as_the_interface": false, "energy_eV": {"r2SCAN": 1.8}, "raises_the_upper_ends_levels_against_the_lowers_by_eV": {"r2SCAN": 0.58}}, {"relaxed_in": "r2SCAN", "place": "the third atomic layer of Si", "sort": "in place of Si", "height_over_the_boundary_A": -3.2, "neighbours": "4 Si at 2.53 to 2.87 Å", "replaces_atom": 124, "counts_as_the_interface": true, "energy_eV": {"r2SCAN": 0.0, "HSE06": 0.0}, "electron_barrier_shift_eV": {"r2SCAN": -0.37, "HSE06": -0.47}}, {"relaxed_in": "r2SCAN", "place": "the first atomic layer of Si", "sort": "in place of Si", "height_over_the_boundary_A": -0.5, "neighbours": "2 Si at 2.57 Å and 1 Mo at 2.75 Å", "replaces_atom": 144, "moved_off_that_site_A": 0.9, "counts_as_the_interface": true, "energy_eV": {"r2SCAN": 0.25}, "electron_barrier_shift_eV": {"r2SCAN": -0.1}}, {"relaxed_in": "r2SCAN", "place": "the first atomic layer of Si", "sort": "in place of Si", "height_over_the_boundary_A": -0.5, "neighbours": "2 Si at 2.57 to 2.58 Å and 1 Mo at 2.78 Å", "replaces_atom": 138, "counts_as_the_interface": true, "energy_eV": {"r2SCAN": 0.28}, "electron_barrier_shift_eV": {"r2SCAN": -0.18}}, {"relaxed_in": "r2SCAN", "place": "the first atomic layer of Si", "sort": "in place of Si", "height_over_the_boundary_A": -0.4, "neighbours": "3 Si at 2.52 to 2.81 Å and 1 Mo at 2.75 Å", "replaces_atom": 120, "counts_as_the_interface": true, "energy_eV": {"r2SCAN": 0.33}, "electron_barrier_shift_eV": {"r2SCAN": -0.12}}, {"relaxed_in": "r2SCAN", "place": "the interior of MoSi₂", "sort": "in place of Si", "height_over_the_boundary_A": 8.8, "neighbours": "5 Mo at 2.61 to 2.68 Å and 5 Si at 2.65 to 2.78 Å", "replaces_atom": 230, "counts_as_the_interface": false, "energy_eV": {"r2SCAN": 3.1, "HSE06": 3.1}}], "change_in_an_electrons_potential_energy": {"about": "In r²SCAN, with the dopant on that lowest site: the median over the other atoms in slices of 4 Å, against the deep atoms of Si.", "height_over_the_boundary_A": [-29, -26, -22, -18, -14, -10, -6, -2, 2, 5, 10, 14], "eV": [0.0, 0.0, 0.0, 0.0, 0.0, -0.01, -0.01, 0.15, 0.27, 0.32, 0.36, 0.39]}, "structures": {"about": "Cartesian positions in Å, both relaxed in r²SCAN. The doped one has the lowest site at the interface, and began from PET-MAD's relaxed structure. Atoms count from 1.", "cell": [[-7.6993, 0.0, 0.0], [-3.8496, -11.5489, 0.0], [0.0, 0.0, 58.7172]], "boundary_z": 36.64, "held_atoms": [1, 2, 9, 10, 17, 18, 25, 26, 33, 34, 41, 42, 49, 50, 51, 52, 53, 54, 55, 56, 57, 58, 59, 60, 198, 199, 200, 201, 202, 203, 210, 211, 212, 213, 214, 215, 222, 223, 224, 225, 226, 227, 234, 235, 236, 237, 238, 239, 246, 247, 248, 249, 250, 251], "clean": ["Si -3.856 -9.312 7.873", "Si -5.780 -1.961 9.158", "Si -5.780 -0.032 10.518", "Si -3.855 -3.843 11.878", "Si -3.855 -1.918 13.239", "Si -1.930 -5.771 14.599", "Si -1.930 -3.846 15.961", "Si -7.704 -7.695 17.320", "Si -3.856 -5.462 7.873", "Si -9.630 -9.660 9.159", "Si -9.630 -7.731 10.518", "Si -7.705 -11.543 11.878", "Si -7.705 -9.618 13.238", "Si -1.930 -1.921 14.600", "Si -5.779 -11.545 15.961", "Si -7.704 -3.846 17.322", "Si -7.705 -9.312 7.873", "Si -1.931 -1.961 9.158", "Si -1.931 -0.032 10.518", "Si -7.705 -3.843 11.878", "Si -7.705 -1.918 13.239", "Si -5.780 -5.771 14.599", "Si -5.780 -3.846 15.961", "Si -3.855 -7.696 17.321", "Si -7.705 -5.462 7.873", "Si -5.781 -9.660 9.159", "Si -5.780 -7.731 10.518", "Si -3.855 -11.543 11.878", "Si -3.855 -9.618 13.238", "Si -5.780 -1.921 14.600", "Si -9.629 -11.545 15.961", "Si -3.855 -3.846 17.322", "Si -7.705 -1.613 7.873", "Si -5.780 -5.810 9.159", "Si -5.780 -3.881 10.518", "Si -3.855 -7.693 11.878", "Si -3.855 -5.768 13.238", "Si -9.629 -9.621 14.599", "Si -9.630 -7.696 15.960", "Si -7.704 -11.544 17.322", "Si -3.856 -1.613 7.873", "Si -9.630 -5.810 9.159", "Si -1.930 -3.881 10.518", "Si -7.705 -7.693 11.878", "Si -7.705 -5.768 13.238", "Si -5.780 -9.621 14.599", "Si -5.780 -7.696 15.959", "Si -3.854 -11.544 17.322", "H -3.856 -7.839 7.670", "H -3.856 -9.879 6.500", "H -3.855 -6.029 6.500", "H -3.856 -3.989 7.670", "H -7.705 -7.839 7.670", "H -7.705 -9.879 6.500", "H -7.705 -3.989 7.671", "H -7.705 -6.029 6.500", "H -7.705 -0.140 7.669", "H -7.705 -2.180 6.500", "H -3.856 -0.140 7.670", "H -3.856 -2.179 6.500", "Si -7.704 -5.772 18.683", "Si -5.779 -9.619 20.045", "Si -5.778 -7.695 21.409", "Si -3.854 -11.541 22.764", "Si -3.854 -9.621 24.134", "Si -5.785 -1.925 25.479", "Si -5.780 -0.010 26.845", "Si -3.849 -3.821 28.200", "Si -7.704 -1.921 18.682", "Si -5.779 -5.772 20.044", "Si -5.779 -3.847 21.402", "Si -3.854 -7.694 22.774", "Si -3.852 -5.767 24.134", "Si -9.625 -9.623 25.494", "Si -9.617 -7.693 26.849", "Si -3.863 -0.011 28.216", "Si -3.855 -5.772 18.683", "Si -9.629 -9.618 20.045", "Si -9.629 -7.695 21.410", "Si -7.705 -11.545 22.766", "Si -7.702 -9.623 24.131", "Si -1.932 -1.921 25.478", "Si -1.936 -0.008 26.852", "Si -7.713 -3.837 28.231", "Si -3.854 -1.920 18.682", "Si -1.930 -5.773 20.044", "Si -1.930 -3.847 21.402", "Si -7.702 -7.695 22.771", "Si -7.700 -5.766 24.128", "Si -5.780 -9.624 25.497", "Si -5.778 -7.690 26.848", "Si -0.005 -0.020 28.202", "Si -7.704 -9.618 18.683", "Si -1.929 -1.920 20.044", "Si -5.780 -11.544 21.404", "Si -7.704 -3.845 22.762", "Si -7.707 -1.919 24.118", "Si -5.779 -5.762 25.495", "Si -5.787 -3.834 26.859", "Si -3.848 -7.688 28.197", "Si -3.854 -9.619 18.683", "Si -5.779 -1.920 20.044", "Si -9.629 -11.543 21.404", "Si -3.854 -3.849 22.763", "Si -3.858 -1.925 24.121", "Si -1.922 -5.766 25.491", "Si -1.924 -3.835 26.847", "Si -7.695 -7.692 28.221", "Si -3.836 -1.923 29.603", "Si -1.973 -5.756 30.933", "Si -1.922 -3.853 32.334", "Si -7.795 -7.653 33.459", "Si -7.775 -5.882 34.981", "Si -6.288 -8.710 36.560", "Si -7.705 -9.632 29.564", "Si -1.915 -1.905 30.991", "Si -5.693 -11.505 32.349", "Si -7.692 -3.898 33.704", "Si -7.542 -2.010 35.078", "Si -5.976 -6.318 36.410", "Si -7.694 -1.919 29.611", "Si -5.763 -5.743 30.910", "Si -5.752 -3.871 32.350", "Si -4.010 -7.735 33.654", "Si -3.949 -5.806 35.091", "Si -9.625 -8.876 36.279", "Si -3.852 -9.633 29.526", "Si -5.756 -1.939 30.973", "Si -9.564 -11.528 32.285", "Si -3.821 -3.825 33.734", "Si -3.722 -1.792 35.027", "Si -9.705 -6.485 36.242", "Si -3.859 -5.746 29.537", "Si -9.650 -9.627 30.901", "Si -9.777 -7.708 32.252", "Si -7.647 -11.451 33.667", "Si -7.757 -9.443 34.928", "Si -1.781 -1.751 36.389", "Si -7.719 -5.766 29.590", "Si -5.757 -9.648 30.892", "Si -5.836 -7.704 32.189", "Si -7.574 -0.044 33.706", "Si -3.810 -9.670 35.106", "Si -5.587 -1.819 36.459", "Si -7.582 -3.050 38.649", "Mo -10.034 -7.574 38.612", "Si -8.727 -5.231 38.451", "Si -1.766 -1.847 40.937", "Mo -4.283 -6.435 40.936", "Si -3.026 -4.115 40.914", "Si -3.675 -0.670 43.191", "Mo -6.232 -5.285 43.190", "Si -4.949 -2.950 43.187", "Si -3.536 -5.362 38.739", "Mo -6.191 -9.890 38.767", "Si -4.864 -7.569 38.569", "Si -5.599 -4.145 40.949", "Mo -8.162 -8.740 40.895", "Si -6.857 -6.423 40.871", "Si -7.522 -2.990 43.167", "Mo -10.075 -7.588 43.182", "Si -8.795 -5.267 43.167", "Si -3.630 -9.902 38.716", "Mo -2.417 -2.957 38.682", "Si -1.130 -0.745 38.779", "Si -5.584 -8.735 40.898", "Mo -4.311 -1.810 40.958", "Si -6.887 -11.038 40.931", "Si -7.519 -7.608 43.149", "Mo -6.235 -0.658 43.192", "Si -8.792 -9.876 43.158", "Si -7.470 -7.570 38.577", "Mo -6.272 -0.667 38.702", "Si -8.763 -9.938 38.477", "Si -9.408 -6.447 40.850", "Mo -4.311 -11.044 40.942", "Si -3.007 -8.715 40.914", "Si -3.665 -5.300 43.170", "Mo -6.231 -9.895 43.188", "Si -4.942 -7.570 43.176", "Si -3.705 -0.643 38.687", "Mo -6.192 -5.267 38.728", "Si -5.084 -2.856 38.810", "Si -9.449 -11.054 40.876", "Mo -8.165 -4.115 40.942", "Si -6.892 -1.793 40.904", "Si -3.665 -9.913 43.171", "Mo -2.387 -2.968 43.197", "Si -1.095 -0.643 43.184", "Si -4.937 -10.931 36.826", "Si -4.473 -4.067 36.985", "Si -9.444 -11.068 45.432", "Mo -8.157 -4.126 45.445", "Si -6.870 -1.796 45.433", "Si -3.668 -9.914 47.696", "Mo -2.382 -2.969 47.702", "Si -1.094 -0.642 47.696", "Si -5.594 -8.762 49.956", "Mo -4.307 -1.814 49.956", "Si -6.870 -11.035 49.956", "Si -7.518 -7.607 52.217", "Mo -6.231 -0.659 52.217", "Si -8.794 -9.880 52.217", "Si -1.745 -1.833 45.438", "Mo -4.306 -6.435 45.447", "Si -3.021 -4.109 45.437", "Si -3.670 -0.676 47.697", "Mo -6.232 -5.280 47.701", "Si -4.945 -2.953 47.697", "Si -9.443 -11.072 49.956", "Mo -8.156 -4.124 49.956", "Si -6.870 -1.796 49.956", "Si -3.668 -9.917 52.217", "Mo -2.382 -2.969 52.217", "Si -1.095 -0.641 52.217", "Si -9.442 -6.452 45.432", "Mo -4.308 -11.051 45.446", "Si -3.017 -8.724 45.429", "Si -3.669 -5.297 47.697", "Mo -6.232 -9.898 47.702", "Si -4.944 -7.572 47.696", "Si -5.594 -4.143 49.956", "Mo -8.156 -8.744 49.956", "Si -6.870 -6.415 49.956", "Si -7.518 -2.988 52.217", "Mo -10.081 -7.589 52.217", "Si -8.794 -5.261 52.217", "Si -5.596 -4.145 45.436", "Mo -8.155 -8.744 45.442", "Si -6.871 -6.419 45.432", "Si -7.519 -2.987 47.696", "Mo -10.081 -7.589 47.701", "Si -8.794 -5.263 47.695", "Si -1.744 -1.833 49.956", "Mo -4.307 -6.434 49.956", "Si -3.020 -4.106 49.956", "Si -3.668 -0.678 52.217", "Mo -6.231 -5.279 52.217", "Si -4.944 -2.951 52.217", "Si -5.593 -8.759 45.435", "Mo -4.308 -1.815 45.451", "Si -6.869 -11.033 45.438", "Si -7.519 -7.606 47.695", "Mo -6.232 -0.659 47.701", "Si -8.794 -9.881 47.695", "Si -9.443 -6.452 49.956", "Mo -4.307 -11.053 49.956", "Si -3.020 -8.725 49.956", "Si -3.668 -5.297 52.217", "Mo -6.231 -9.899 52.217", "Si -4.944 -7.570 52.217"], "doped": ["Si -3.856 -9.312 7.702", "Si -5.780 -1.961 8.987", "Si -5.779 -0.030 10.348", "Si -3.854 -3.834 11.709", "Si -3.853 -1.908 13.071", "Si -1.927 -5.755 14.431", "Si -1.926 -3.829 15.795", "Si -7.700 -7.672 17.154", "Si -3.856 -5.462 7.702", "Si -9.630 -9.660 8.988", "Si -9.629 -7.729 10.348", "Si -7.703 -11.535 11.709", "Si -7.702 -9.608 13.069", "Si -1.927 -1.905 14.434", "Si -5.776 -11.527 15.795", "Si -7.700 -3.824 17.158", "Si -7.705 -9.312 7.702", "Si -1.931 -1.961 8.987", "Si -1.929 -0.030 10.348", "Si -7.703 -3.834 11.709", "Si -7.702 -1.908 13.071", "Si -5.777 -5.755 14.431", "Si -5.776 -3.829 15.795", "Si -3.851 -7.672 17.153", "Si -7.705 -5.462 7.702", "Si -5.781 -9.660 8.988", "Si -5.779 -7.729 10.348", "Si -3.854 -11.535 11.709", "Si -3.853 -9.608 13.069", "Si -5.777 -1.905 14.434", "Si -9.625 -11.527 15.795", "Si -3.851 -3.824 17.158", "Si -7.705 -1.613 7.702", "Si -5.780 -5.810 8.988", "Si -5.779 -3.879 10.348", "Si -3.854 -7.684 11.709", "Si -3.853 -5.757 13.070", "Si -9.627 -9.605 14.431", "Si -9.625 -7.678 15.792", "Si -7.700 -11.521 17.158", "Si -3.856 -1.613 7.702", "Si -9.630 -5.810 8.988", "Si -1.929 -3.879 10.348", "Si -7.703 -7.684 11.709", "Si -7.702 -5.757 13.070", "Si -5.777 -9.605 14.431", "Si -5.776 -7.678 15.792", "Si -3.850 -11.521 17.158", "H -3.856 -7.839 7.500", "H -3.856 -9.879 6.329", "H -3.855 -6.029 6.329", "H -3.856 -3.989 7.499", "H -7.705 -7.839 7.499", "H -7.705 -9.879 6.329", "H -7.705 -3.989 7.500", "H -7.705 -6.029 6.329", "H -7.705 -0.140 7.499", "H -7.705 -2.180 6.329", "H -3.856 -0.140 7.500", "H -3.856 -2.179 6.329", "Si -7.699 -5.749 18.518", "Si -5.773 -9.585 19.880", "Si -5.772 -7.663 21.251", "Si -3.847 -11.503 22.600", "Si -3.846 -9.585 23.977", "Si -5.772 -1.875 25.302", "Si -5.774 0.025 26.687", "Si -3.845 -3.756 28.058", "Si -7.699 -1.896 18.518", "Si -5.774 -5.745 19.881", "Si -5.772 -3.817 21.238", "Si -3.848 -7.658 22.617", "Si -3.845 -5.727 23.978", "Si -9.618 -9.584 25.341", "Si -9.610 -7.649 26.694", "Si -3.848 0.002 28.044", "Si -3.849 -5.749 18.518", "Si -9.624 -9.585 19.880", "Si -9.622 -7.663 21.252", "Si -7.697 -11.501 22.596", "Si -7.694 -9.586 23.975", "Si -1.924 -1.875 25.302", "Si -1.919 0.024 26.691", "Si -7.698 -3.735 28.039", "Si -3.849 -1.896 18.518", "Si -1.924 -5.745 19.881", "Si -1.923 -3.817 21.238", "Si -7.696 -7.657 22.617", "Si -7.694 -5.725 23.975", "Si -5.770 -9.584 25.344", "Si -5.768 -7.648 26.697", "Si 0.005 0.019 28.058", "Si -7.699 -9.592 18.518", "Si -1.924 -1.891 19.880", "Si -5.772 -11.509 21.237", "Si -7.697 -3.813 22.597", "Si -7.697 -1.883 23.947", "Si -5.770 -5.715 25.343", "Si -5.767 -3.770 26.689", "Si -3.837 -7.641 28.050", "Si -3.849 -9.592 18.518", "Si -5.773 -1.890 19.880", "Si -9.623 -11.508 21.238", "Si -3.847 -3.813 22.600", "Si -3.848 -1.878 23.946", "Si -1.918 -5.716 25.341", "Si -1.926 -3.772 26.686", "Si -7.689 -7.643 28.066", "Si -3.840 -1.870 29.494", "Si -1.912 -5.620 30.727", "Si -1.900 -3.795 32.248", "Si -7.744 -7.630 33.395", "Si -7.733 -5.855 34.908", "Si -5.929 -8.855 36.305", "Si -7.691 -9.621 29.373", "Si -1.914 -1.852 30.884", "Si -5.726 -11.454 32.258", "Si -7.665 -3.868 33.620", "Si -7.546 -1.996 35.021", "Si -5.905 -6.349 36.311", "Si -7.690 -1.862 29.493", "Si -5.773 -5.630 30.720", "Si -5.738 -3.818 32.249", "Te -3.893 -7.600 33.357", "Si -3.924 -5.462 35.266", "Si -9.676 -8.818 36.226", "Si -3.841 -9.590 29.379", "Si -5.764 -1.871 30.882", "Si -9.601 -11.469 32.242", "Si -3.809 -3.717 33.652", "Si -3.700 -1.710 34.991", "Si -9.667 -6.410 36.211", "Si -3.841 -5.691 29.382", "Si -9.616 -9.644 30.729", "Si -9.516 -7.630 31.891", "Si -7.667 -11.380 33.611", "Si -7.749 -9.398 34.914", "Si -1.777 -1.884 36.406", "Si -7.694 -5.658 29.365", "Si -5.765 -9.645 30.726", "Si -5.951 -7.636 31.881", "Si -7.643 0.013 33.667", "Si -3.936 -9.759 35.253", "Si -5.593 -1.752 36.428", "Si -7.599 -3.071 38.632", "Mo -10.016 -7.591 38.574", "Si -8.726 -5.245 38.395", "Si -1.779 -1.873 40.969", "Mo -4.280 -6.446 40.922", "Si -3.027 -4.124 40.921", "Si -3.676 -0.677 43.186", "Mo -6.231 -5.295 43.174", "Si -4.950 -2.956 43.186", "Si -3.545 -5.379 38.765", "Mo -6.158 -9.892 38.699", "Si -4.877 -7.575 38.526", "Si -5.598 -4.157 40.937", "Mo -8.161 -8.750 40.880", "Si -6.850 -6.416 40.874", "Si -7.523 -2.999 43.164", "Mo -10.074 -7.596 43.169", "Si -8.795 -5.274 43.169", "Si -3.602 -9.872 38.768", "Mo -2.421 -2.976 38.683", "Si -1.188 -0.787 38.851", "Si -5.582 -8.752 40.869", "Mo -4.317 -1.814 40.939", "Si -6.884 -11.042 40.908", "Si -7.517 -7.615 43.150", "Mo -6.236 -0.664 43.176", "Si -8.791 -9.884 43.168", "Si -7.446 -7.608 38.686", "Mo -6.296 -0.655 38.688", "Si -8.724 -9.923 38.482", "Si -9.410 -6.453 40.849", "Mo -4.315 -11.051 40.935", "Si -3.003 -8.716 40.933", "Si -3.666 -5.310 43.170", "Mo -6.234 -9.900 43.169", "Si -4.943 -7.580 43.178", "Si -3.722 -0.649 38.659", "Mo -6.179 -5.284 38.692", "Si -5.142 -2.850 38.810", "Si -9.448 -11.061 40.878", "Mo -8.163 -4.129 40.922", "Si -6.897 -1.800 40.901", "Si -3.667 -9.919 43.176", "Mo -2.390 -2.979 43.191", "Si -1.097 -0.646 43.189", "Si -4.543 -11.238 36.947", "Si -4.366 -3.939 37.009", "Si -9.444 -11.075 45.434", "Mo -8.157 -4.131 45.436", "Si -6.870 -1.801 45.434", "Si -3.669 -9.918 47.698", "Mo -2.382 -2.972 47.698", "Si -1.094 -0.643 47.699", "Si -5.594 -8.762 49.956", "Mo -4.307 -1.814 49.956", "Si -6.870 -11.035 49.956", "Si -7.518 -7.607 52.217", "Mo -6.231 -0.659 52.217", "Si -8.794 -9.880 52.217", "Si -1.746 -1.838 45.441", "Mo -4.306 -6.440 45.438", "Si -3.022 -4.115 45.442", "Si -3.670 -0.679 47.699", "Mo -6.232 -5.282 47.696", "Si -4.945 -2.954 47.699", "Si -9.443 -11.072 49.956", "Mo -8.156 -4.124 49.956", "Si -6.870 -1.796 49.956", "Si -3.668 -9.917 52.217", "Mo -2.382 -2.969 52.217", "Si -1.095 -0.641 52.217", "Si -9.442 -6.457 45.436", "Mo -4.308 -11.055 45.438", "Si -3.018 -8.728 45.431", "Si -3.670 -5.301 47.700", "Mo -6.232 -9.901 47.696", "Si -4.944 -7.573 47.698", "Si -5.594 -4.143 49.956", "Mo -8.156 -8.744 49.956", "Si -6.870 -6.415 49.956", "Si -7.518 -2.988 52.217", "Mo -10.081 -7.589 52.217", "Si -8.794 -5.260 52.217", "Si -5.596 -4.150 45.437", "Mo -8.156 -8.748 45.434", "Si -6.871 -6.424 45.432", "Si -7.519 -2.990 47.697", "Mo -10.081 -7.591 47.697", "Si -8.794 -5.264 47.697", "Si -1.744 -1.833 49.956", "Mo -4.307 -6.434 49.956", "Si -3.020 -4.106 49.956", "Si -3.668 -0.678 52.217", "Mo -6.231 -5.279 52.217", "Si -4.944 -2.951 52.217", "Si -5.595 -8.765 45.436", "Mo -4.309 -1.819 45.441", "Si -6.869 -11.036 45.436", "Si -7.519 -7.610 47.697", "Mo -6.232 -0.661 47.696", "Si -8.794 -9.882 47.696", "Si -9.443 -6.452 49.956", "Mo -4.307 -11.053 49.956", "Si -3.020 -8.725 49.956", "Si -3.668 -5.297 52.217", "Mo -6.231 -9.898 52.217", "Si -4.944 -7.570 52.217"]}, "notes_on_the_results": {"warnings": ["A form of the main sites' sort that r²SCAN puts up to 0.1 eV lower was set aside, in which an atom beside Te bonds to one beside its copy in the next cell. Where such forms were tried in a wider cell of bulk-like Si, they didn't survive.", "In r²SCAN a site about halfway to the interior of Si differs from the like site there by −0.23 eV, so that reference depends on its depth or its neighbours."]}, "run_times": ["r²SCAN relaxation in our DFT code, 33 runs (251 to 252 atoms): 349 to 938 s each on 16 vCPUs (AMD EPYC).", "search of the dopant's sites with the learned potential PET-MAD (251 atoms): 990 s on 16 vCPUs (Intel Xeon).", "r²SCAN single point in our DFT code, 11 runs (2 to 251 atoms): 3 to 511 s each on 16 vCPUs (AMD EPYC, Intel Xeon).", "run in our DFT code that needed a larger machine (251 atoms): 427 s on 16 vCPUs (AMD EPYC).", "r²SCAN single point in our DFT code, 13 runs (251 to 502 atoms): 242 to 599 s each on 32 vCPUs (AMD EPYC).", "HSE06 single point in our DFT code, 8 runs (251 atoms): 146 to 636 s each on 32 vCPUs (AMD EPYC, Intel Xeon).", "r²SCAN relaxation in our DFT code, 4 runs (502 atoms): 795 to 1,088 s each on 32 vCPUs (AMD EPYC).", "r²SCAN band edges of a bulk crystal in our DFT code, 2 runs (2 atoms): 5 s each on 16 vCPUs (AMD EPYC).", "HSE06 band edges of a bulk crystal in our DFT code (2 atoms): 7 s on 16 vCPUs (AMD EPYC)."]}